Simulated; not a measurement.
{"material": "amorphous InPO₄ on GaN", "family": "amorphous insulators on GaN and silicon carbide", "design": {"channel": "GaN", "host": "P", "guest": "In", "share": 0.5, "nitrogen": 0}, "what": "one periodic stack of amorphous InPO₄ and GaN(0001), with two interfaces", "formula": "Ga120In20H18N120O89P20", "method": "Quenched from the melt with the learned potential PET-MAD, and partly relaxed in r²SCAN with the channel's inner planes held. The barriers use this stack's line-up, HSE06 edges for the channel, and dielectric-dependent PBE0 edges for the vibrating glass. The channel is two mirrored halves, whose backs are capped with hydrogen and face each other across a gap.", "check_against_measurements": {"summary": "Barriers for holes were compared with 18 photoemission values from three groups, mostly of simple oxides on GaN. A change of insulator within one group's values was 0.63 eV off, against 1.03 eV for predicting no change, but among the metal oxides alone it was hardly better than predicting no change. Barriers for electrons failed the same check (1.6 eV off, no better than no change), and oxynitrides, the interface's own dipole and the other properties are unchecked.", "properties": {"barrier for holes": {"bar": "missed, with an error in a change of 0.63 eV, where 0.5 was allowed and predicting no change gives 1.03", "least_change_taken_as_resolved": "0.65 eV"}}, "failed": {"barrier for electrons": "an error in a change of 1.63 eV, against a bar of 0.50 and 1.60 for predicting no change"}}, "known_limit": "Against 12 measured cases on GaN and SiC, ten of this method's conduction edges were within about 0.8 eV, as often high as low. MgO's was about 3 eV too low, and that of an oxide of Al and Ti 1.5 eV too high. So a change in the barrier for electrons between insulators was no better than predicting none.", "caveats": ["By our own rule, a cell is partly crystallised if its cations' strongest Bragg peak is over half a perfect crystal's. Glassy ones have 0.15 to 0.4 of it, and some lie between.", "The hybrid's gaps of these glasses can miss those of real films by about 2 eV either way. Silica's is 9.9 eV against a measured 8.9 (Afanas'ev and Stesmans, 2000), and MgO's barriers on GaN are 2.3 eV for holes and 0.1 for electrons, against a measured 1.2 and 2.8 (Supardan and colleagues, 2019)."], "quench_ps": 13.8, "partly_crystallised": false, "strongest_bragg_peak_of_the_cations": 0.231, "barriers_ev": {"electrons": 0.471, "holes": 2.369}, "r2scan_gap_at_one_k_point_ev": 1.394, "largest_force_left_ev_angstrom": 0.046, "structure_from_learned_potential": {"lattice_angstrom": [[9.567, 5.524, 0.0], [-9.567, 5.524, 0.0], [0.0, 0.0, 49.652]], "sites_fractional": [["Ga", 0.0074, 0.5061, 0.5667], ["Ga", 0.1688, 0.8346, 0.564], ["Ga", 0.0013, 0.0077, 0.5652], ["Ga", 0.1632, 0.3321, 0.566], ["Ga", 0.3356, 0.6694, 0.5618], ["Ga", 0.3327, 0.1678, 0.5629], ["Ga", 0.4991, 0.5015, 0.5629], ["Ga", 0.6679, 0.8402, 0.5644], ["Ga", 0.5033, 0.001, 0.5669], ["Ga", 0.662, 0.3333, 0.5674], ["Ga", 0.834, 0.6725, 0.5661], ["Ga", 0.8377, 0.182, 0.5678], ["N", 0.1661, 0.6681, 0.5506], ["N", 0.3359, 0.0015, 0.5526], ["N", 0.1667, 0.167, 0.5514], ["N", 0.3307, 0.4984, 0.5519], ["N", 0.5028, 0.8359, 0.5511], ["N", 0.5022, 0.3354, 0.5511], ["N", 0.6672, 0.6699, 0.5521], ["N", 0.835, 0.0118, 0.5531], ["N", 0.6669, 0.1726, 0.5531], ["N", 0.834, 0.5025, 0.556], ["N", 0.0014, 0.8368, 0.5525], ["N", 0.0013, 0.3417, 0.552], ["Ga", 0.1656, 0.6661, 0.5122], ["Ga", 0.3344, 0.9999, 0.5131], ["Ga", 0.1662, 0.1666, 0.5126], ["Ga", 0.3321, 0.4987, 0.5126], ["Ga", 0.5011, 0.8346, 0.5124], ["Ga", 0.5011, 0.3333, 0.5124], ["Ga", 0.6671, 0.6674, 0.5128], ["Ga", 0.8339, 0.0028, 0.5135], ["Ga", 0.667, 0.1675, 0.5138], ["Ga", 0.8334, 0.4998, 0.5142], ["Ga", 0.0003, 0.834, 0.5132], ["Ga", 0.9997, 0.3342, 0.5133], ["N", 0.0, 0.5, 0.4999], ["N", 0.1667, 0.8333, 0.4999], ["N", 0.0, 0.0, 0.4999], ["N", 0.1667, 0.3333, 0.4999], ["N", 0.3333, 0.6667, 0.4999], ["N", 0.3333, 0.1667, 0.4999], ["N", 0.5, 0.5, 0.4999], ["N", 0.6667, 0.8333, 0.4999], ["N", 0.5, 0.0, 0.4999], ["N", 0.6667, 0.3333, 0.4999], ["N", 0.8333, 0.6667, 0.4999], ["N", 0.8333, 0.1667, 0.4999], ["Ga", 0.0, 0.5, 0.4605], ["Ga", 0.1667, 0.8333, 0.4605], ["Ga", 0.0, 0.0, 0.4605], ["Ga", 0.1667, 0.3333, 0.4605], ["Ga", 0.3333, 0.6667, 0.4605], ["Ga", 0.3333, 0.1667, 0.4605], ["Ga", 0.5, 0.5, 0.4605], ["Ga", 0.6667, 0.8333, 0.4605], ["Ga", 0.5, 0.0, 0.4605], ["Ga", 0.6667, 0.3333, 0.4605], ["Ga", 0.8333, 0.6667, 0.4605], ["Ga", 0.8333, 0.1667, 0.4605], ["N", 0.1667, 0.6667, 0.4476], ["N", 0.3333, 1.0, 0.4476], ["N", 0.1667, 0.1667, 0.4476], ["N", 0.3333, 0.5, 0.4476], ["N", 0.5, 0.8333, 0.4476], ["N", 0.5, 0.3333, 0.4476], ["N", 0.6667, 0.6667, 0.4476], ["N", 0.8333, 1.0, 0.4476], ["N", 0.6667, 0.1667, 0.4476], ["N", 0.8333, 0.5, 0.4476], ["N", 0.0, 0.8333, 0.4476], ["N", 1.0, 0.3333, 0.4476], ["Ga", 0.1667, 0.6667, 0.4082], ["Ga", 0.3333, 1.0, 0.4082], ["Ga", 0.1667, 0.1667, 0.4082], ["Ga", 0.3333, 0.5, 0.4082], ["Ga", 0.5, 0.8333, 0.4082], ["Ga", 0.5, 0.3333, 0.4082], ["Ga", 0.6667, 0.6667, 0.4082], ["Ga", 0.8333, 1.0, 0.4082], ["Ga", 0.6667, 0.1667, 0.4082], ["Ga", 0.8333, 0.5, 0.4082], ["Ga", 0.0, 0.8333, 0.4082], ["Ga", 1.0, 0.3333, 0.4082], ["N", 0.0, 0.5, 0.3953], ["N", 0.1667, 0.8333, 0.3953], ["N", 0.0, 0.0, 0.3953], ["N", 0.1667, 0.3333, 0.3953], ["N", 0.3333, 0.6667, 0.3953], ["N", 0.3333, 0.1667, 0.3953], ["N", 0.5, 0.5, 0.3953], ["N", 0.6667, 0.8333, 0.3953], ["N", 0.5, 0.0, 0.3953], ["N", 0.6667, 0.3333, 0.3953], ["N", 0.8333, 0.6667, 0.3953], ["N", 0.8333, 0.1667, 0.3953], ["Ga", 0.0, 0.5, 0.3559], ["Ga", 0.1667, 0.8333, 0.3559], ["Ga", 0.0, 0.0, 0.3559], ["Ga", 0.1667, 0.3333, 0.3559], ["Ga", 0.3333, 0.6667, 0.3559], ["Ga", 0.3333, 0.1667, 0.3559], ["Ga", 0.5, 0.5, 0.3559], ["Ga", 0.6667, 0.8333, 0.3559], ["Ga", 0.5, 0.0, 0.3559], ["Ga", 0.6667, 0.3333, 0.3559], ["Ga", 0.8333, 0.6667, 0.3559], ["Ga", 0.8333, 0.1667, 0.3559], ["N", 0.1667, 0.6667, 0.343], ["N", 0.3333, 1.0, 0.343], ["N", 0.1667, 0.1667, 0.343], ["N", 0.3333, 0.5, 0.343], ["N", 0.5, 0.8333, 0.343], ["N", 0.5, 0.3333, 0.343], ["N", 0.6667, 0.6667, 0.343], ["N", 0.8333, 1.0, 0.343], ["N", 0.6667, 0.1667, 0.343], ["N", 0.8333, 0.5, 0.343], ["N", 0.0, 0.8333, 0.343], ["N", 1.0, 0.3333, 0.343], ["H", 0.3333, 1.0, 0.3224], ["H", 0.1667, 0.1667, 0.3224], ["H", 0.3333, 0.5, 0.3224], ["H", 0.5, 0.8333, 0.3224], ["H", 0.6667, 0.6667, 0.3224], ["H", 0.6667, 0.1667, 0.3224], ["H", 0.8333, 0.5, 0.3224], ["H", 0.0, 0.8333, 0.3224], ["H", 1.0, 0.3333, 0.3224], ["Ga", 0.0021, 0.4955, 0.0006], ["Ga", 0.169, 0.8336, 0.0002], ["Ga", 0.0014, 0.9978, 0.9989], ["Ga", 0.1624, 0.3292, 0.9995], ["Ga", 0.3322, 0.6653, 0.0058], ["Ga", 0.3378, 0.1672, 0.9993], ["Ga", 0.5083, 0.5056, 0.0], ["Ga", 0.6713, 0.8383, 0.9997], ["Ga", 0.5008, 0.9995, 0.0005], ["Ga", 0.6725, 0.3385, 0.9988], ["Ga", 0.8381, 0.6664, 0.0], ["Ga", 0.8301, 0.1675, 0.9999], ["N", 0.1683, 0.6677, 0.0138], ["N", 0.3346, 0.0007, 0.0129], ["N", 0.1707, 0.1666, 0.0124], ["N", 0.3336, 0.4977, 0.012], ["N", 0.5008, 0.8321, 0.013], ["N", 0.5037, 0.3368, 0.0126], ["N", 0.6719, 0.6714, 0.0128], ["N", 0.835, 0.0013, 0.0132], ["N", 0.664, 0.1681, 0.0132], ["N", 0.8369, 0.5005, 0.0134], ["N", 0.0029, 0.8329, 0.0129], ["N", 0.0012, 0.3298, 0.0139], ["Ga", 0.1653, 0.6668, 0.053], ["Ga", 0.3334, 0.0005, 0.052], ["Ga", 0.1671, 0.1661, 0.0516], ["Ga", 0.3331, 0.4977, 0.0524], ["Ga", 0.5018, 0.8347, 0.0528], ["Ga", 0.5009, 0.3334, 0.0517], ["Ga", 0.6679, 0.6676, 0.052], ["Ga", 0.8342, 0.0007, 0.0519], ["Ga", 0.667, 0.1678, 0.052], ["Ga", 0.8332, 0.4997, 0.0521], ["Ga", 0.0001, 0.8336, 0.0519], ["Ga", 0.0, 0.3324, 0.0524], ["N", 0.0, 0.5, 0.0652], ["N", 0.1667, 0.8333, 0.0652], ["N", 0.0, 0.0, 0.0652], ["N", 0.1667, 0.3333, 0.0652], ["N", 0.3333, 0.6667, 0.0652], ["N", 0.3333, 0.1667, 0.0652], ["N", 0.5, 0.5, 0.0652], ["N", 0.6667, 0.8333, 0.0652], ["N", 0.5, 0.0, 0.0652], ["N", 0.6667, 0.3333, 0.0652], ["N", 0.8333, 0.6667, 0.0652], ["N", 0.8333, 0.1667, 0.0652], ["Ga", 0.0, 0.5, 0.1046], ["Ga", 0.1667, 0.8333, 0.1046], ["Ga", 0.0, 0.0, 0.1046], ["Ga", 0.1667, 0.3333, 0.1046], ["Ga", 0.3333, 0.6667, 0.1046], ["Ga", 0.3333, 0.1667, 0.1046], ["Ga", 0.5, 0.5, 0.1046], ["Ga", 0.6667, 0.8333, 0.1046], ["Ga", 0.5, 0.0, 0.1046], ["Ga", 0.6667, 0.3333, 0.1046], ["Ga", 0.8333, 0.6667, 0.1046], ["Ga", 0.8333, 0.1667, 0.1046], ["N", 0.1667, 0.6667, 0.1175], ["N", 0.3333, 1.0, 0.1175], ["N", 0.1667, 0.1667, 0.1175], ["N", 0.3333, 0.5, 0.1175], ["N", 0.5, 0.8333, 0.1175], ["N", 0.5, 0.3333, 0.1175], ["N", 0.6667, 0.6667, 0.1175], ["N", 0.8333, 1.0, 0.1175], ["N", 0.6667, 0.1667, 0.1175], ["N", 0.8333, 0.5, 0.1175], ["N", 0.0, 0.8333, 0.1175], ["N", 1.0, 0.3333, 0.1175], ["Ga", 0.1667, 0.6667, 0.1569], ["Ga", 0.3333, 1.0, 0.1569], ["Ga", 0.1667, 0.1667, 0.1569], ["Ga", 0.3333, 0.5, 0.1569], ["Ga", 0.5, 0.8333, 0.1569], ["Ga", 0.5, 0.3333, 0.1569], ["Ga", 0.6667, 0.6667, 0.1569], ["Ga", 0.8333, 1.0, 0.1569], ["Ga", 0.6667, 0.1667, 0.1569], ["Ga", 0.8333, 0.5, 0.1569], ["Ga", 0.0, 0.8333, 0.1569], ["Ga", 1.0, 0.3333, 0.1569], ["N", 0.0, 0.5, 0.1698], ["N", 0.1667, 0.8333, 0.1698], ["N", 0.0, 0.0, 0.1698], ["N", 0.1667, 0.3333, 0.1698], ["N", 0.3333, 0.6667, 0.1698], ["N", 0.3333, 0.1667, 0.1698], ["N", 0.5, 0.5, 0.1698], ["N", 0.6667, 0.8333, 0.1698], ["N", 0.5, 0.0, 0.1698], ["N", 0.6667, 0.3333, 0.1698], ["N", 0.8333, 0.6667, 0.1698], ["N", 0.8333, 0.1667, 0.1698], ["Ga", 0.0, 0.5, 0.2092], ["Ga", 0.1667, 0.8333, 0.2092], ["Ga", 0.0, 0.0, 0.2092], ["Ga", 0.1667, 0.3333, 0.2092], ["Ga", 0.3333, 0.6667, 0.2092], ["Ga", 0.3333, 0.1667, 0.2092], ["Ga", 0.5, 0.5, 0.2092], ["Ga", 0.6667, 0.8333, 0.2092], ["Ga", 0.5, 0.0, 0.2092], ["Ga", 0.6667, 0.3333, 0.2092], ["Ga", 0.8333, 0.6667, 0.2092], ["Ga", 0.8333, 0.1667, 0.2092], ["N", 0.1667, 0.6667, 0.2221], ["N", 0.3333, 1.0, 0.2221], ["N", 0.1667, 0.1667, 0.2221], ["N", 0.3333, 0.5, 0.2221], ["N", 0.5, 0.8333, 0.2221], ["N", 0.5, 0.3333, 0.2221], ["N", 0.6667, 0.6667, 0.2221], ["N", 0.8333, 1.0, 0.2221], ["N", 0.6667, 0.1667, 0.2221], ["N", 0.8333, 0.5, 0.2221], ["N", 0.0, 0.8333, 0.2221], ["N", 1.0, 0.3333, 0.2221], ["H", 0.3333, 1.0, 0.2427], ["H", 0.1667, 0.1667, 0.2427], ["H", 0.3333, 0.5, 0.2427], ["H", 0.5, 0.8333, 0.2427], ["H", 0.6667, 0.6667, 0.2427], ["H", 0.6667, 0.1667, 0.2427], ["H", 0.8333, 0.5, 0.2427], ["H", 0.0, 0.8333, 0.2427], ["H", 1.0, 0.3333, 0.2427], ["O", 0.1039, 0.2691, 0.5991], ["O", 0.9477, 0.0525, 0.7845], ["O", 0.2393, 0.4162, 0.6458], ["O", 0.3709, 0.1869, 0.962], ["In", 0.6779, 0.0253, 0.8455], ["O", 0.8359, 0.256, 0.6021], ["O", 0.0718, 0.6839, 0.9225], ["O", 0.7319, 0.4642, 0.7645], ["O", 0.8299, 0.703, 0.6035], ["O", 0.5301, 0.2534, 0.9058], ["O", 0.35, 0.3364, 0.9052], ["P", 0.4903, 0.5122, 0.8051], ["P", 0.7741, 0.1722, 0.9046], ["O", 0.5801, 0.6071, 0.8284], ["In", 0.9126, 0.1531, 0.7508], ["O", 0.6012, 0.3263, 0.6065], ["In", 0.3485, 0.3491, 0.9467], ["P", 0.65, 0.3608, 0.786], ["O", 0.8613, 0.9557, 0.8326], ["In", 0.522, 0.8487, 0.9357], ["O", 0.0378, 0.2096, 0.8257], ["In", 0.0278, 0.3424, 0.6274], ["O", 0.8738, 0.4715, 0.8535], ["O", 0.5097, 0.5996, 0.7796], ["In", 0.6982, 0.6937, 0.9421], ["O", 0.0562, 0.4528, 0.7027], ["O", 0.6613, 0.6723, 0.7382], ["O", 0.026, 0.6405, 0.6802], ["O", 0.8273, 0.0827, 0.6447], ["O", 0.8684, 0.9695, 0.6861], ["O", 0.1581, 0.7524, 0.7231], ["O", 0.3638, 0.7689, 0.8291], ["O", 0.4805, 0.4666, 0.5998], ["O", 0.3855, 0.9265, 0.792], ["O", 0.8085, 0.5733, 0.9033], ["O", 0.8924, 0.1419, 0.9078], ["O", 0.5363, 0.075, 0.6588], ["In", 0.536, 0.1634, 0.9443], ["P", 0.4203, 0.2717, 0.8886], ["O", 0.2783, 0.9274, 0.9187], ["O", 0.8602, 0.8145, 0.9122], ["P", 0.0503, 0.7527, 0.7024], ["O", 0.5445, 0.4065, 0.8], ["O", 0.6247, 0.8503, 0.7653], ["In", 0.5444, 0.6054, 0.8755], ["O", 0.5646, 0.8241, 0.8608], ["O", 0.4981, 0.031, 0.8373], ["O", 0.8304, 0.85, 0.6428], ["P", 0.3699, 0.919, 0.8219], ["P", 0.8727, 0.7263, 0.8906], ["O", 0.181, 0.1734, 0.6597], ["O", 0.9966, 0.9912, 0.9627], ["O", 0.6846, 0.3495, 0.9615], ["O", 0.3436, 0.7482, 0.6938], ["O", 0.4963, 0.9861, 0.9638], ["P", 0.9139, 0.0823, 0.8124], ["In", 0.1343, 0.3933, 0.8037], ["In", 0.7322, 0.5297, 0.7247], ["In", 0.9678, 0.1412, 0.9472], ["In", 0.5544, 0.0112, 0.7638], ["P", 0.9539, 0.4708, 0.6854], ["O", 0.0565, 0.1989, 0.7213], ["O", 0.1073, 0.8926, 0.689], ["O", 0.9159, 0.6462, 0.8169], ["In", 0.6687, 0.1361, 0.6278], ["O", 0.9677, 0.9658, 0.6016], ["O", 0.8286, 0.6476, 0.9631], ["O", 0.0111, 0.7898, 0.8759], ["In", 0.4383, 0.8674, 0.6601], ["O", 0.1846, 0.8061, 0.6005], ["O", 0.7868, 0.1082, 0.8111], ["O", 0.3409, 0.1965, 0.6001], ["O", 0.9352, 0.4033, 0.6577], ["In", 0.1822, 0.424, 0.7299], ["P", 0.3104, 0.7625, 0.7227], ["P", 0.7842, 0.9478, 0.6606], ["O", 0.3372, 0.4334, 0.812], ["O", 0.3564, 0.5911, 0.8623], ["P", 0.2064, 0.7903, 0.9363], ["O", 0.1627, 0.3142, 0.9617], ["P", 0.6523, 0.7303, 0.765], ["O", 0.2905, 0.6395, 0.7398], ["O", 0.7635, 0.6959, 0.8668], ["O", 0.0731, 0.5459, 0.6053], ["O", 0.3315, 0.6819, 0.5985], ["P", 0.2912, 0.3249, 0.6571], ["O", 0.2963, 0.1685, 0.7118], ["O", 0.1766, 0.8345, 0.9637], ["O", 0.0263, 0.4958, 0.9654], ["O", 0.5109, 0.5237, 0.9628], ["O", 0.7567, 0.384, 0.8101], ["O", 0.6333, 0.0596, 0.9169], ["O", 0.3575, 0.4019, 0.7345], ["O", 0.563, 0.2095, 0.781], ["P", 0.9003, 0.5053, 0.8236], ["O", 0.5293, 0.9905, 0.6018], ["P", 0.3902, 0.3245, 0.7129], ["O", 0.3387, 0.8006, 0.8788], ["In", 0.7203, 0.3832, 0.8811], ["O", 0.4084, 0.9043, 0.7345], ["O", 0.5278, 0.395, 0.8696], ["P", 0.8324, 0.839, 0.6115], ["O", 0.9192, 0.7121, 0.7184], ["O", 0.4273, 0.3356, 0.642], ["O", 0.3083, 0.7317, 0.9395], ["O", 0.2398, 0.9081, 0.8345], ["O", 0.2463, 0.7166, 0.6417], ["In", 0.2288, 0.9142, 0.8778], ["In", 0.8883, 0.515, 0.943], ["O", 0.5554, 0.6905, 0.9134], ["P", 0.2115, 0.6921, 0.6121], ["O", 0.8193, 0.1693, 0.964], ["In", 0.0856, 0.0686, 0.6957], ["O", 0.6279, 0.8578, 0.6641], ["O", 0.7707, 0.7495, 0.7837], ["O", 0.8169, 0.4322, 0.6991], ["O", 0.7009, 0.8381, 0.6011], ["O", 0.0703, 0.355, 0.7657], ["O", 0.0259, 0.4961, 0.8146], ["O", 0.3606, 0.3896, 0.6853], ["O", 0.7441, 0.1821, 0.8738], ["O", 0.8076, 0.3209, 0.9136], ["In", 0.8081, 0.7496, 0.8242], ["O", 0.7341, 0.1486, 0.7476], ["P", 0.4637, 0.3304, 0.6113], ["P", 0.3997, 0.744, 0.8588], ["O", 0.6594, 0.8347, 0.9625], ["O", 0.5431, 0.3676, 0.7127], ["O", 0.3198, 0.1384, 0.8746]]}, "structure_after_r2scan": {"lattice_angstrom": [[9.567, 5.524, 0.0], [-9.567, 5.524, 0.0], [0.0, 0.0, 49.652]], "sites_fractional": [["Ga", 0.006, 0.5043, 0.5664], ["Ga", 0.167, 0.8328, 0.5639], ["Ga", 0.0005, 0.0074, 0.5654], ["Ga", 0.1599, 0.3288, 0.5655], ["Ga", 0.3345, 0.6679, 0.562], ["Ga", 0.3318, 0.1663, 0.5626], ["Ga", 0.4987, 0.5003, 0.563], ["Ga", 0.6674, 0.8387, 0.5639], ["Ga", 0.5015, 0.9984, 0.5672], ["Ga", 0.6624, 0.3312, 0.567], ["Ga", 0.8331, 0.6715, 0.5659], ["Ga", 0.8376, 0.1805, 0.5676], ["N", 0.1655, 0.6667, 0.5506], ["N", 0.3346, 0.9997, 0.5527], ["N", 0.1661, 0.1656, 0.5512], ["N", 0.3296, 0.4965, 0.5522], ["N", 0.5017, 0.8344, 0.5513], ["N", 0.5021, 0.3344, 0.5512], ["N", 0.6663, 0.6683, 0.552], ["N", 0.8344, 0.0103, 0.5529], ["N", 0.665, 0.1695, 0.553], ["N", 0.8331, 0.5017, 0.5559], ["N", 0.0003, 0.8359, 0.5525], ["N", 0.9996, 0.3408, 0.5515], ["Ga", 0.1656, 0.666, 0.5121], ["Ga", 0.3343, 0.9996, 0.5131], ["Ga", 0.166, 0.1663, 0.5125], ["Ga", 0.3319, 0.4985, 0.5127], ["Ga", 0.5009, 0.8345, 0.5125], ["Ga", 0.5011, 0.3333, 0.5124], ["Ga", 0.6669, 0.6672, 0.5127], ["Ga", 0.834, 0.0028, 0.5134], ["Ga", 0.6666, 0.167, 0.5138], ["Ga", 0.8333, 0.4998, 0.514], ["Ga", 0.0002, 0.834, 0.5132], ["Ga", 0.9994, 0.3341, 0.513], ["N", 0.0, 0.5, 0.4999], ["N", 0.1667, 0.8333, 0.4999], ["N", 0.0, 0.0, 0.4999], ["N", 0.1667, 0.3333, 0.4999], ["N", 0.3333, 0.6667, 0.4999], ["N", 0.3333, 0.1667, 0.4999], ["N", 0.5, 0.5, 0.4999], ["N", 0.6667, 0.8333, 0.4999], ["N", 0.5, 0.0, 0.4999], ["N", 0.6667, 0.3333, 0.4999], ["N", 0.8333, 0.6667, 0.4999], ["N", 0.8333, 0.1667, 0.4999], ["Ga", 0.0, 0.5, 0.4605], ["Ga", 0.1667, 0.8333, 0.4605], ["Ga", 0.0, 0.0, 0.4605], ["Ga", 0.1667, 0.3333, 0.4605], ["Ga", 0.3333, 0.6667, 0.4605], ["Ga", 0.3333, 0.1667, 0.4605], ["Ga", 0.5, 0.5, 0.4605], ["Ga", 0.6667, 0.8333, 0.4605], ["Ga", 0.5, 0.0, 0.4605], ["Ga", 0.6667, 0.3333, 0.4605], ["Ga", 0.8333, 0.6667, 0.4605], ["Ga", 0.8333, 0.1667, 0.4605], ["N", 0.1667, 0.6667, 0.4476], ["N", 0.3333, 1.0, 0.4476], ["N", 0.1667, 0.1667, 0.4476], ["N", 0.3333, 0.5, 0.4476], ["N", 0.5, 0.8333, 0.4476], ["N", 0.5, 0.3333, 0.4476], ["N", 0.6667, 0.6667, 0.4476], ["N", 0.8333, 1.0, 0.4476], ["N", 0.6667, 0.1667, 0.4476], ["N", 0.8333, 0.5, 0.4476], ["N", 0.0, 0.8333, 0.4476], ["N", 1.0, 0.3333, 0.4476], ["Ga", 0.1667, 0.6667, 0.4082], ["Ga", 0.3333, 1.0, 0.4082], ["Ga", 0.1667, 0.1667, 0.4082], ["Ga", 0.3333, 0.5, 0.4082], ["Ga", 0.5, 0.8333, 0.4082], ["Ga", 0.5, 0.3333, 0.4082], ["Ga", 0.6667, 0.6667, 0.4082], ["Ga", 0.8333, 1.0, 0.4082], ["Ga", 0.6667, 0.1667, 0.4082], ["Ga", 0.8333, 0.5, 0.4082], ["Ga", 0.0, 0.8333, 0.4082], ["Ga", 1.0, 0.3333, 0.4082], ["N", 0.0, 0.5, 0.3953], ["N", 0.1667, 0.8333, 0.3953], ["N", 0.0, 0.0, 0.3953], ["N", 0.1667, 0.3333, 0.3953], ["N", 0.3333, 0.6667, 0.3953], ["N", 0.3333, 0.1667, 0.3953], ["N", 0.5, 0.5, 0.3953], ["N", 0.6667, 0.8333, 0.3953], ["N", 0.5, 0.0, 0.3953], ["N", 0.6667, 0.3333, 0.3953], ["N", 0.8333, 0.6667, 0.3953], ["N", 0.8333, 0.1667, 0.3953], ["Ga", 0.0, 0.5, 0.3559], ["Ga", 0.1667, 0.8333, 0.3559], ["Ga", 0.0, 0.0, 0.3559], ["Ga", 0.1667, 0.3333, 0.3559], ["Ga", 0.3333, 0.6667, 0.3559], ["Ga", 0.3333, 0.1667, 0.3559], ["Ga", 0.5, 0.5, 0.3559], ["Ga", 0.6667, 0.8333, 0.3559], ["Ga", 0.5, 0.0, 0.3559], ["Ga", 0.6667, 0.3333, 0.3559], ["Ga", 0.8333, 0.6667, 0.3559], ["Ga", 0.8333, 0.1667, 0.3559], ["N", 0.1667, 0.6667, 0.343], ["N", 0.3333, 1.0, 0.343], ["N", 0.1667, 0.1667, 0.343], ["N", 0.3333, 0.5, 0.343], ["N", 0.5, 0.8333, 0.343], ["N", 0.5, 0.3333, 0.343], ["N", 0.6667, 0.6667, 0.343], ["N", 0.8333, 1.0, 0.343], ["N", 0.6667, 0.1667, 0.343], ["N", 0.8333, 0.5, 0.343], ["N", 0.0, 0.8333, 0.343], ["N", 1.0, 0.3333, 0.343], ["H", 0.3333, 1.0, 0.3224], ["H", 0.1667, 0.1667, 0.3224], ["H", 0.3333, 0.5, 0.3224], ["H", 0.5, 0.8333, 0.3224], ["H", 0.6667, 0.6667, 0.3224], ["H", 0.6667, 0.1667, 0.3224], ["H", 0.8333, 0.5, 0.3224], ["H", 0.0, 0.8333, 0.3224], ["H", 1.0, 0.3333, 0.3224], ["Ga", 0.0013, 0.4942, 0.0004], ["Ga", 0.1676, 0.8317, 0.0002], ["Ga", 0.0, 0.9959, 0.9989], ["Ga", 0.1611, 0.3271, 0.9995], ["Ga", 0.3317, 0.6641, 0.0056], ["Ga", 0.3371, 0.1651, 0.9996], ["Ga", 0.5067, 0.5034, 0.9999], ["Ga", 0.6702, 0.8366, 0.9998], ["Ga", 0.4997, 0.997, 0.0007], ["Ga", 0.6712, 0.3368, 0.9989], ["Ga", 0.8371, 0.6647, 0.9998], ["Ga", 0.8291, 0.1661, 1.0], ["N", 0.1672, 0.6659, 0.0136], ["N", 0.3334, 0.9982, 0.0129], ["N", 0.1696, 0.1645, 0.0123], ["N", 0.3327, 0.4962, 0.0119], ["N", 0.5005, 0.8306, 0.0132], ["N", 0.503, 0.3353, 0.0126], ["N", 0.6709, 0.6695, 0.0125], ["N", 0.834, 0.9999, 0.0131], ["N", 0.663, 0.1667, 0.0131], ["N", 0.8359, 0.4991, 0.0132], ["N", 0.0017, 0.8312, 0.0127], ["N", 0.0001, 0.3284, 0.0138], ["Ga", 0.1651, 0.6666, 0.053], ["Ga", 0.3332, 0.0002, 0.0521], ["Ga", 0.1668, 0.1658, 0.0517], ["Ga", 0.3329, 0.4976, 0.0525], ["Ga", 0.5017, 0.8345, 0.0529], ["Ga", 0.5008, 0.3332, 0.0518], ["Ga", 0.6679, 0.6675, 0.052], ["Ga", 0.834, 0.0005, 0.0519], ["Ga", 0.6668, 0.1676, 0.0521], ["Ga", 0.8331, 0.4996, 0.0521], ["Ga", 0.9997, 0.8333, 0.0519], ["Ga", 0.9998, 0.3322, 0.0524], ["N", 0.0, 0.5, 0.0652], ["N", 0.1667, 0.8333, 0.0652], ["N", 0.0, 0.0, 0.0652], ["N", 0.1667, 0.3333, 0.0652], ["N", 0.3333, 0.6667, 0.0652], ["N", 0.3333, 0.1667, 0.0652], ["N", 0.5, 0.5, 0.0652], ["N", 0.6667, 0.8333, 0.0652], ["N", 0.5, 0.0, 0.0652], ["N", 0.6667, 0.3333, 0.0652], ["N", 0.8333, 0.6667, 0.0652], ["N", 0.8333, 0.1667, 0.0652], ["Ga", 0.0, 0.5, 0.1046], ["Ga", 0.1667, 0.8333, 0.1046], ["Ga", 0.0, 0.0, 0.1046], ["Ga", 0.1667, 0.3333, 0.1046], ["Ga", 0.3333, 0.6667, 0.1046], ["Ga", 0.3333, 0.1667, 0.1046], ["Ga", 0.5, 0.5, 0.1046], ["Ga", 0.6667, 0.8333, 0.1046], ["Ga", 0.5, 0.0, 0.1046], ["Ga", 0.6667, 0.3333, 0.1046], ["Ga", 0.8333, 0.6667, 0.1046], ["Ga", 0.8333, 0.1667, 0.1046], ["N", 0.1667, 0.6667, 0.1175], ["N", 0.3333, 1.0, 0.1175], ["N", 0.1667, 0.1667, 0.1175], ["N", 0.3333, 0.5, 0.1175], ["N", 0.5, 0.8333, 0.1175], ["N", 0.5, 0.3333, 0.1175], ["N", 0.6667, 0.6667, 0.1175], ["N", 0.8333, 1.0, 0.1175], ["N", 0.6667, 0.1667, 0.1175], ["N", 0.8333, 0.5, 0.1175], ["N", 0.0, 0.8333, 0.1175], ["N", 1.0, 0.3333, 0.1175], ["Ga", 0.1667, 0.6667, 0.1569], ["Ga", 0.3333, 1.0, 0.1569], ["Ga", 0.1667, 0.1667, 0.1569], ["Ga", 0.3333, 0.5, 0.1569], ["Ga", 0.5, 0.8333, 0.1569], ["Ga", 0.5, 0.3333, 0.1569], ["Ga", 0.6667, 0.6667, 0.1569], ["Ga", 0.8333, 1.0, 0.1569], ["Ga", 0.6667, 0.1667, 0.1569], ["Ga", 0.8333, 0.5, 0.1569], ["Ga", 0.0, 0.8333, 0.1569], ["Ga", 1.0, 0.3333, 0.1569], ["N", 0.0, 0.5, 0.1698], ["N", 0.1667, 0.8333, 0.1698], ["N", 0.0, 0.0, 0.1698], ["N", 0.1667, 0.3333, 0.1698], ["N", 0.3333, 0.6667, 0.1698], ["N", 0.3333, 0.1667, 0.1698], ["N", 0.5, 0.5, 0.1698], ["N", 0.6667, 0.8333, 0.1698], ["N", 0.5, 0.0, 0.1698], ["N", 0.6667, 0.3333, 0.1698], ["N", 0.8333, 0.6667, 0.1698], ["N", 0.8333, 0.1667, 0.1698], ["Ga", 0.0, 0.5, 0.2092], ["Ga", 0.1667, 0.8333, 0.2092], ["Ga", 0.0, 0.0, 0.2092], ["Ga", 0.1667, 0.3333, 0.2092], ["Ga", 0.3333, 0.6667, 0.2092], ["Ga", 0.3333, 0.1667, 0.2092], ["Ga", 0.5, 0.5, 0.2092], ["Ga", 0.6667, 0.8333, 0.2092], ["Ga", 0.5, 0.0, 0.2092], ["Ga", 0.6667, 0.3333, 0.2092], ["Ga", 0.8333, 0.6667, 0.2092], ["Ga", 0.8333, 0.1667, 0.2092], ["N", 0.1667, 0.6667, 0.2221], ["N", 0.3333, 1.0, 0.2221], ["N", 0.1667, 0.1667, 0.2221], ["N", 0.3333, 0.5, 0.2221], ["N", 0.5, 0.8333, 0.2221], ["N", 0.5, 0.3333, 0.2221], ["N", 0.6667, 0.6667, 0.2221], ["N", 0.8333, 1.0, 0.2221], ["N", 0.6667, 0.1667, 0.2221], ["N", 0.8333, 0.5, 0.2221], ["N", 0.0, 0.8333, 0.2221], ["N", 1.0, 0.3333, 0.2221], ["H", 0.3333, 1.0, 0.2427], ["H", 0.1667, 0.1667, 0.2427], ["H", 0.3333, 0.5, 0.2427], ["H", 0.5, 0.8333, 0.2427], ["H", 0.6667, 0.6667, 0.2427], ["H", 0.6667, 0.1667, 0.2427], ["H", 0.8333, 0.5, 0.2427], ["H", 0.0, 0.8333, 0.2427], ["H", 1.0, 0.3333, 0.2427], ["O", 0.0825, 0.2524, 0.5972], ["O", 0.9237, 0.0329, 0.7806], ["O", 0.2282, 0.4035, 0.643], ["O", 0.3688, 0.1805, 0.9622], ["In", 0.6679, 0.0066, 0.8445], ["O", 0.8266, 0.2553, 0.6012], ["O", 0.0647, 0.674, 0.9221], ["O", 0.7006, 0.4372, 0.763], ["O", 0.8228, 0.6979, 0.6034], ["O", 0.5197, 0.2374, 0.9055], ["O", 0.3374, 0.318, 0.9055], ["P", 0.4675, 0.4866, 0.8041], ["P", 0.7667, 0.1584, 0.9038], ["O", 0.5602, 0.5803, 0.8272], ["In", 0.8999, 0.1416, 0.7462], ["O", 0.5966, 0.3197, 0.6072], ["In", 0.3441, 0.3411, 0.9469], ["P", 0.6214, 0.3331, 0.7845], ["O", 0.8406, 0.9348, 0.8292], ["In", 0.5139, 0.8399, 0.936], ["O", 0.013, 0.1873, 0.8221], ["In", 0.0126, 0.3269, 0.6266], ["O", 0.8528, 0.4448, 0.8513], ["O", 0.489, 0.5725, 0.7783], ["In", 0.6935, 0.6884, 0.9421], ["O", 0.0548, 0.4399, 0.6994], ["O", 0.6406, 0.648, 0.7366], ["O", 0.0077, 0.6222, 0.6792], ["O", 0.8235, 0.0822, 0.6434], ["O", 0.8611, 0.9691, 0.6851], ["O", 0.1424, 0.7308, 0.7218], ["O", 0.3471, 0.7474, 0.8299], ["O", 0.4817, 0.4651, 0.6], ["O", 0.3705, 0.9015, 0.7921], ["O", 0.8003, 0.5588, 0.9021], ["O", 0.8867, 0.1313, 0.9077], ["O", 0.529, 0.0771, 0.6585], ["In", 0.535, 0.1577, 0.9445], ["P", 0.4088, 0.2557, 0.8887], ["O", 0.2686, 0.9172, 0.9185], ["O", 0.8499, 0.8003, 0.9109], ["P", 0.0352, 0.7346, 0.7015], ["O", 0.5142, 0.3752, 0.7988], ["O", 0.5989, 0.8219, 0.764], ["In", 0.5332, 0.5901, 0.8758], ["O", 0.5535, 0.8049, 0.86], ["O", 0.4869, 0.0102, 0.8368], ["O", 0.8238, 0.8469, 0.6425], ["P", 0.3567, 0.8984, 0.822], ["P", 0.8612, 0.7111, 0.8893], ["O", 0.171, 0.1608, 0.6571], ["O", 0.9875, 0.9836, 0.9626], ["O", 0.6822, 0.3451, 0.9613], ["O", 0.3393, 0.7528, 0.692], ["O", 0.4909, 0.9791, 0.9639], ["P", 0.8901, 0.0603, 0.8085], ["In", 0.1129, 0.3721, 0.8008], ["In", 0.718, 0.5108, 0.7233], ["In", 0.9638, 0.1368, 0.947], ["In", 0.5396, 0.9878, 0.7635], ["P", 0.9433, 0.4541, 0.6846], ["O", 0.0523, 0.1872, 0.719], ["O", 0.0931, 0.8744, 0.688], ["O", 0.8895, 0.6194, 0.8149], ["In", 0.6598, 0.1421, 0.6272], ["O", 0.9643, 0.96, 0.6016], ["O", 0.825, 0.6426, 0.9627], ["O", 0.9995, 0.7739, 0.8746], ["In", 0.4324, 0.8692, 0.6576], ["O", 0.1754, 0.798, 0.6003], ["O", 0.7606, 0.0828, 0.8082], ["O", 0.3372, 0.1961, 0.5997], ["O", 0.916, 0.3869, 0.6568], ["In", 0.1784, 0.4117, 0.7274], ["P", 0.2999, 0.7519, 0.721], ["P", 0.7781, 0.9472, 0.6594], ["O", 0.3145, 0.4132, 0.8112], ["O", 0.3436, 0.5747, 0.8637], ["P", 0.1975, 0.7817, 0.9364], ["O", 0.1585, 0.3081, 0.9617], ["P", 0.6294, 0.7041, 0.7635], ["O", 0.2865, 0.6266, 0.7364], ["O", 0.7508, 0.6796, 0.8657], ["O", 0.069, 0.5382, 0.605], ["O", 0.3273, 0.6799, 0.5986], ["P", 0.2789, 0.3135, 0.6553], ["O", 0.2901, 0.1544, 0.7083], ["O", 0.164, 0.8241, 0.9635], ["O", 0.02, 0.4878, 0.9651], ["O", 0.5082, 0.516, 0.9625], ["O", 0.729, 0.3578, 0.8085], ["O", 0.6265, 0.0475, 0.9165], ["O", 0.3491, 0.3813, 0.7333], ["O", 0.5372, 0.182, 0.7792], ["P", 0.8741, 0.4784, 0.8212], ["O", 0.5204, 0.9874, 0.6025], ["P", 0.38, 0.3108, 0.7101], ["O", 0.3333, 0.7903, 0.8793], ["In", 0.7084, 0.367, 0.8804], ["O", 0.387, 0.8898, 0.7351], ["O", 0.5154, 0.3802, 0.8698], ["P", 0.8275, 0.8349, 0.6112], ["O", 0.9048, 0.6953, 0.7177], ["O", 0.4209, 0.33, 0.642], ["O", 0.3004, 0.7251, 0.9403], ["O", 0.2281, 0.8912, 0.8346], ["O", 0.2381, 0.7115, 0.6416], ["In", 0.2173, 0.8987, 0.8776], ["In", 0.8822, 0.5074, 0.9426], ["O", 0.5475, 0.6802, 0.9134], ["P", 0.2044, 0.6856, 0.6119], ["O", 0.8135, 0.1619, 0.9639], ["In", 0.0781, 0.0547, 0.6932], ["O", 0.6215, 0.8591, 0.6626], ["O", 0.749, 0.7262, 0.7821], ["O", 0.8123, 0.4123, 0.7009], ["O", 0.6976, 0.8368, 0.6007], ["O", 0.0582, 0.3416, 0.7624], ["O", 0.997, 0.468, 0.8112], ["O", 0.3372, 0.3764, 0.6842], ["O", 0.736, 0.1626, 0.873], ["O", 0.7987, 0.3075, 0.9123], ["In", 0.7864, 0.7269, 0.8224], ["O", 0.7175, 0.1279, 0.7468], ["P", 0.461, 0.3273, 0.6113], ["P", 0.3884, 0.7274, 0.8593], ["O", 0.6523, 0.8271, 0.9625], ["O", 0.5339, 0.3606, 0.7071], ["O", 0.31, 0.1232, 0.8743]]}, "definitions": "The barrier for holes is the channel's valence edge less the insulator's, and that for electrons is the insulator's conduction edge less the channel's. By our own rule, the glass's valence edge passes over one filled level for every 20 anions, which in oxides usually puts it 0.2 to 0.7 eV under the highest, and with nitrogen can put it further. Its conduction edge passes over up to as many empty levels that are spread over fewer than ten atoms.", "run_times": ["r²SCAN and HSE06 on the channel's crystal (4 atoms): 11 s on 16 vCPUs (Intel Xeon).", "melt, quench and vibrations of the glass with PET-MAD, 6 runs (114 atoms): 2,423 to 3,246 s each on 4 vCPUs (AMD EPYC).", "r²SCAN relaxation of the glass in the DFT code, 6 runs (114 atoms): 296 to 1,104 s each on 16 vCPUs (AMD EPYC, Intel Xeon).", "levels of the glass in the DFT code, once with HSE06 and twice with dielectric-dependent PBE0, 6 runs (114 atoms): 406 to 726 s each on 16 vCPUs (AMD EPYC, Intel Xeon).", "melt and quench of the insulator on the channel with PET-MAD, 10 runs (297 atoms): 1,198 to 2,196 s each on 16 vCPUs (AMD EPYC).", "r²SCAN relaxation of the stack in the DFT code, 10 runs (387 atoms): 437 to 771 s each on 16 vCPUs (AMD EPYC)."]}